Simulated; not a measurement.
{"formula": "ScCo5Al4", "space_group": "P4/mmm", "property": "plasma frequency and Fermi velocity", "method": {"name": "r²SCAN", "program": "The DFT code and BoltzTraP2 26.3.1", "known_error": "In our tests on 28 metals, its plasma frequencies missed the measured ones by 13% in the median and were mostly too high, most of all in the magnets Fe and FeSn, at 1.7 and 2.6 times the measured."}, "notes": ["BoltzTraP2 interpolated the bands from 2640 irreducible k-points. The sums over the Fermi surface are at 300 K, without spin–orbit coupling, averaged over magnetic domains. The plasma frequency is Drude's, unscreened. All electrons are taken to have one mean free path λ, which isn't calculated. Correlations that make electrons heavier are left out.", "These are the figures of the magnetic order that is given, and can change much with that order.", "The remaining notes are on the crystal's structure and ground state.", "r²SCAN puts the magnetic metals Cr, Fe and Co too low in energy beside many of their compounds, so one that has been made can seem unstable, most of all where that element is among its competing phases.", "r²SCAN can give a metal moments that are too large, or that the real one lacks, and can choose the wrong order."], "caution": "The crystal's structure or ground state is in some doubt; see the notes after the results.", "values": {"plasma_frequency_eV": 3.15, "rms_fermi_velocity_1e5_m_per_s": 4.12, "resistivity_times_mean_free_path_1e-16_ohm_m2": 22.3, "lowest_plasma_frequency_eV": 2.8, "highest_plasma_frequency_eV": 3.32, "resistivity_times_mean_free_path_along_best_axis_1e-16_ohm_m2": 20.8, "resistivity_times_mean_free_path_along_worst_axis_1e-16_ohm_m2": 25.8}, "structure": {"cell": {"a": 2.878, "c": 14.666}, "sites": [["Sc", "1a", 0, 0, 0], ["Co", "1d", 0.5, 0.5, 0.5], ["Co", "2h", 0.5, 0.5, 0.1168], ["Co", "2h", 0.5, 0.5, 0.3095], ["Al", "2g", 0, 0, 0.2107], ["Al", "2g", 0, 0, 0.404]], "relaxed_in": "r²SCAN", "starting_structure": "a calculated one from the Alexandria database"}, "ground_state": {"method": "r²SCAN", "program": "dft", "energy_above_hull_meV_per_atom": 43, "magnetic_order": "antiferromagnetic"}, "notes_on_the_results": {"notes": ["The plasma frequency is 3.32 eV in the ab plane and 2.80 along c, with a root mean square of 3.15. On their own k-mesh, these sums have 0.27 states per eV and atom at the Fermi level.", "The resistivity times λ is 20.8 × 10⁻¹⁶ Ω m² in the ab plane and 25.8 along c, with a harmonic mean of 22.3.", "The remaining notes are on the crystal's structure and ground state.", "In its magnetic order, a distortion strains the crystal by up to 1.0%, which is averaged out in the structure that is given."]}, "run_times": {"this_property": ["r²SCAN single point with band energies, 19 runs (20 atoms, 392 k-points, spin-polarised): from 42 s (bands at 72 k-points) to 1.7 min (bands at 320 k-points) on 16 vCPUs (AMD EPYC), summing to 25 min.", "BoltzTraP2, band interpolation and Boltzmann transport, 5 runs (20 atoms): from 9 s (26 bands, 399 irreducible k-points) to 69 s (26 bands, 2,640 irreducible k-points) on 4 vCPUs (AMD EPYC), summing to 2.0 min.", "Together these used 6.8 vCPU-hours."]}}